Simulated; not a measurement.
{"formula": "VPd5Au4", "space_group": "P4/mmm", "property": "electric field gradients and quadrupole couplings", "method": {"name": "r²SCAN", "program": "dft", "known_error": "In our tests on 74 crystals, none a known magnet or with a U, 83 quadrupole couplings lay typically 10% from the measured ones, but small ones can be far off, and in four salts with nearly degenerate d orbitals Fe's Mössbauer splittings were mostly 1.6 to 3 times too large."}, "notes": ["Spin–orbit coupling is left out, which can move the gradients at and beside Au. In our tests it moved some heavy elements' by next to nothing, and Bi's in Bi₂Se₃ by over half.", "The gradients are those of the magnetic state, whose order, uneven filling of the orbitals or slight distortion can give a site a gradient or an asymmetry that the structure's symmetry forbids. An NQR line leaves out the hyperfine field of that order, which would split it.", "The remaining notes are on the crystal's structure and ground state.", "r²SCAN can give a metal moments that are too large, or that the real one lacks, and can choose the wrong order."], "caution": "Some of these results are doubtful; see the notes after them.", "structure": {"cell": {"a": 2.819, "c": 19.908}, "sites": [["V", "1a", 0, 0, 0], ["Pd", "1d", 0.5, 0.5, 0.5], ["Pd", "2h", 0.5, 0.5, 0.0896], ["Pd", "2h", 0.5, 0.5, 0.2964], ["Au", "2g", 0, 0, 0.1951], ["Au", "2g", 0, 0, 0.3983]], "relaxed_in": "r²SCAN", "starting_structure": "a calculated one from the Alexandria database"}, "values": {"sites": null}, "ground_state": {"method": "r²SCAN", "program": "dft", "energy_above_hull_meV_per_atom": 30, "magnetic_order": "antiferromagnetic"}, "notes_on_the_results": {"notes": ["The gradients are for atoms at rest. Vzz is the tensor's principal value of largest size, in 10²¹ V/m², and η its asymmetry. C_Q is the size of eQVzz/h, for ¹⁹⁷Au, which has spin 3/2 and Q = +547 mb (Stone, IAEA, INDC(NDS)-0833, 2021). A site's number counts its element's sites in the structure's order. None is given as a value, since a gradient at Au didn't settle.", "At Au1, Vzz = +2.52 along c and η = 0.10, so ¹⁹⁷Au has C_Q = 33.4 MHz and its NQR line at 16.7 MHz.", "The gradient at Au2 didn't settle, since its Vzz of about −0.51 changes by 0.30 on a coarser mesh of k-points.", "By Löwdin's projections, Au1's d orbitals hold 9.74 electrons, and dxy + dx²−y² − (dxz + dyz)/2 − dz² is −0.01, with z along the axis of Vzz. These counts move charge from anions to cations, so they compare only between sites with like neighbours, and to about 0.03 electron. A positive imbalance makes Vzz more positive, but uneven p orbitals, which aren't counted, often outweigh it.", "Vzz at other sites: V +2.86, Pd1 −2.18, Pd2 +1.97, Pd3 −1.43.", "At another element's site that isn't called unsure, a coarser mesh of k-points may change the gradient by up to a quarter, or by 0.04 × 10²¹ V/m² where it is small.", "The remaining notes are on the crystal's structure and ground state.", "In its magnetic order, a distortion strains the crystal by up to 0.3%, which is averaged out in the structure that is given."]}, "run_times": {"this_property": ["r²SCAN single point with electric field gradients, 2 runs (20 atoms, spin-polarised, 800 eV cutoff): 4.8 min (280 k-points) and 13 min (576 k-points) on 16 vCPUs (AMD EPYC).", "r²SCAN single point (20 atoms, 648 k-points, spin-polarised): 5.8 min on 16 vCPUs (AMD EPYC).", "Together these used 6.2 vCPU-hours."]}}